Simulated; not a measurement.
{"formula": "BaAu4", "space_group": "C2/m", "property": "orbital make-up of the electronic states", "method": {"name": "r²SCAN, with Löwdin's projections of the states", "program": "our DFT code", "known_error": "In our tests on 61 crystals, our DFT code and VASP agreed within 0.05 eV on a centre and 1 point on a share nine times in ten, but another choice of orbitals often changes a share by 10 to 60% of itself, and typically moves a centre by 0.1 eV, or by 0.3 for an early metal's d and 0.7 for a metal's p."}, "notes": ["Our DFT code projects the states on free atoms' orbitals, made orthogonal by Löwdin's method, and our own script averages over energy, so counts and shares are approximate.", "A shell's centre is the mean energy of the middle 80% of its filled states, over all its element's atoms, and its marks are the means around their 10% and 90% points. Its count includes its share of the bonds, so a formally empty shell has one too.", "Energies are from the Fermi level, and states are counted down to −12 eV, or −17 for Ba 5p. A shell may have gaps between its marks, so its centre is a mean and needn't be a level. Weight in a distant band can pull a mark far out, and the centre too.", "Densities of states are of both spins, and are converged to about 5%, except beside narrow peaks and in dips. Those at the Fermi level are averaged over about 0.1 eV, so beside a steep edge they take in its tail.", "The empty d shell of Ba is projected on for the shares, and not for the counts.", "The d shell of Ba is wide enough to take in part of the neighbours' states, so its weight at the Fermi level can be too high.", "These states are calculated without spin–orbit coupling, which would split Au 5d and Ba 5p."], "caution": "Some of these results are doubtful; see the notes after them.", "structure": {"cell": {"a": 7.379, "b": 6.669, "c": 6.054, "beta": 124.55}, "sites": [["Ba", "2a", 0, 0, 0], ["Au", "4h", 0, 0.2891, 0.5], ["Au", "4i", 0.3253, 0, 0.7414]], "relaxed_in": "r²SCAN", "starting_structure": "a calculated one from the Alexandria database"}, "values": {"filled_shells": {"Ba 5p": {"electrons_per_atom": 6.0, "centre_eV": -13.52, "lower_mark_eV": -13.6, "upper_mark_eV": -13.4}, "Au 5d": {"electrons_per_atom": 9.8, "centre_eV": -4.0, "lower_mark_eV": -5.5, "upper_mark_eV": -2.3}}, "states_at_the_fermi_level_per_eV_per_atom": 0.25, "mean_states_per_eV_per_atom_in_ranges_from_the_fermi_level": {"−1.5 to 0 eV": 0.32, "−0.3 to 0 eV": 0.26, "0 to 0.3 eV": 0.24, "0 to 1.5 eV": 0.35}, "shares_at_the_fermi_level_percent": {"Ba 5d": 22, "Au 5d": 19, "the rest": 59}, "states_at_the_fermi_level_per_eV_per_atom_of_its_element": {"Ba 5d": 0.27, "Au 5d": 0.058}}, "ground_state": {"method": "r²SCAN", "program": "our DFT code", "energy_above_hull_meV_per_atom": 43, "magnetic_order": "none"}, "notes_on_the_results": {"notes": ["Within 1.5 eV of the Fermi level the density of states, per eV and atom and averaged over about 0.1 eV, is highest (0.48) at +1.30 eV. Within 1.5 eV of the Fermi level it is lowest (0.24) at +0.15 eV.", "The rest of the states lies in shells that aren't named, such as most elements' outer s, or in no orbital, as between the atoms. At the Fermi level it is so large that the named shells are a poor description. Most metals' empty p shells aren't projected on, so their neighbours' counts and shares take in part of that weight."]}, "run_times": {"this_property": ["Our DFT code, r²SCAN single point with density of states, 2 runs (5 atoms, 8×8×8 k-mesh, 15×15×15 k-mesh for the density of states): 15 to 18 s each on 16 vCPUs (AMD EPYC).", "Of these, the runs added for the analysis of the shells (methods run: r²SCAN) used 4.0 vCPU-minutes.", "Of these, the runs added for the analysis of the Fermi level (methods run: r²SCAN) used 4.8 vCPU-minutes.", "A calculation may also rest on runs that weren't added for it."]}}